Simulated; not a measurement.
{"formula": "SrAgSCl", "space_group": "R-3m", "property": "Bader charges", "method": {"name": "r²SCAN+rVV10, with Bader's analysis of the density", "program": "our DFT code", "known_error": "In our tests on over 100 crystals, our DFT code's and VASP's mean charges of an element differed by 0.01 e in the median, and by about 0.3 e at most, in perchlorates, where our DFT code's match a calculation with all the electrons."}, "notes": ["A Bader charge is not an oxidation state: in a salt it's usually smaller, and in an alloy it also counts how the atoms share the space.", "Our own script averages the atoms' charges, and gives any maximum of the density on a bond between two like atoms of a non-metal or metalloid to those atoms.", "The remaining notes are on the crystal's structure and ground state.", "r²SCAN+rVV10 puts Cu's and Ag's filled d levels too high, so such a compound's gap is typically 0.6 to 1.1 eV too narrow, and can close."], "values": {"mean_charges_e": {"Ag": 0.35, "Sr": 1.57, "S": -1.11, "Cl": -0.81}, "mean_basin_volumes_Å3": {"Ag": 20.6, "Sr": 18.3, "S": 26.3, "Cl": 33.6}}, "structure": {"cell": {"a": 4.325, "c": 36.793}, "sites": [["Ag", "6c", 0, 0, 0.1895], ["Sr", "6c", 0, 0, 0.4061], ["S", "6c", 0, 0, 0.1177], ["Cl", "6c", 0, 0, 0.2989]], "relaxed_in": "r²SCAN+rVV10", "starting_structure": "a calculated one from the Alexandria database"}, "ground_state": {"method": "r²SCAN+rVV10", "program": "our DFT code", "energy_above_hull_meV_per_atom": 43, "magnetic_order": "none"}, "run_times": {"this_property": ["Our DFT code, r²SCAN+rVV10 single point with Bader charges (8 atoms, 196 k-points): 22 s on 4 vCPUs (Intel Xeon)."]}}